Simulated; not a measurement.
{"formula": "Cu3N", "space_group": "Pm-3m", "property": "relaxed structure and ground state", "method": {"name": "r²SCAN+rVV10", "program": "dft", "in_general": "The crystal is relaxed with density functional theory in a plane-wave PAW code, using r²SCAN+rVV10, with spin. That is r²SCAN, a meta-GGA functional, with the nonlocal rVV10 term for dispersion forces. DFT starts from a learned potential's guess (PET-MAD or PET-OMat) where that lies near the starting structure, and from the starting structure too where the guess goes far. A few collinear magnetic orders are tried wherever a moment survives, and the relaxation keeps the starting symmetry unless such an order lowers it. All this is at 0 K, for perfectly ordered crystals, without zero-point energy, spin–orbit coupling or a Hubbard U."}, "values": {"volume_Å3_per_atom": 13.44, "density_g_per_cm3": 6.32, "formation_energy_eV_per_atom": 0.247, "cohesive_energy_eV_per_atom": 4.05, "band_gap_eV": 0.17, "least_direct_gap_eV": 0.75, "magnetic_order": "none"}, "structure": {"cell": {"a": 3.775}, "sites": [["Cu", "3c", 0, 0.5, 0.5], ["N", "1b", 0.5, 0.5, 0.5]], "relaxed_in": "r²SCAN+rVV10", "starting_structure": "a measured one from the Crystallography Open Database", "before_relaxation": {"space_group": "Pm-3m", "cell": {"a": 3.814}, "sites": [["Cu", "3c", 0, 0.5, 0.5], ["N", "1b", 0.5, 0.5, 0.5]]}}, "measured": ["Measured at an unlisted temperature: a = 3.814 Å (Zachwieja and Jacobs, Journal of the Less-Common Metals 161, 175, 1990; COD 1536894). The relaxed volume is 3.0% smaller."], "notes_on_the_results": {"notes": ["Relaxed Cu₃N: space group Pm-3m, 4 atoms in the primitive cell, 13.44 Å³ per atom, 6.32 g/cm³", "Neighbours: Cu has 2 N at 1.89 Å (180° apart) and 8 Cu at 2.67 Å. N has 6 Cu at 1.89 Å [NCu₆ octahedron].", "Formation energy: 0.247 eV per atom, from fcc Cu (space group Fm-3m) and N₂ molecules.", "Magnetism: no moments survive from a start with parallel spins.", "Band gap (r²SCAN+rVV10): 0.17 eV, indirect, from R to M. The least direct gap is 0.75 eV, at a point near k = (0.5, 0.5, 0.28). Here k is in the reciprocal axes of the conventional cell."]}, "run_times": {"this_calculation": ["r²SCAN+rVV10 single point, 5 runs (4 atoms): from 3 s (256 k-points, spin-polarised, light settings) to 5 s (256 k-points, light settings) on 4 vCPUs, summing to 20 s.", "r²SCAN+rVV10 relaxation (4 atoms, 500 k-points, 2 steps): 4 s on 4 vCPUs (AMD EPYC).", "r²SCAN+rVV10 single point with band energies, 2 runs (4 atoms, 500 k-points): 5 s (bands at 86 k-points) and 7 s (bands at 13 k-points) on 4 vCPUs.", "Together these used 2.4 vCPU-minutes."]}}